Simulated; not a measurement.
{"formula": "CaSiN2", "space_group": "Pbca", "property": "the band gap in LAK, TASK, mTASK or HLE17, semilocal stand-ins for a hybrid", "method": {"name": "a meta-GGA made for gaps, starting from the crystal as relaxed in r²SCAN", "program": "VASP 6.6.1", "settings": {"functional": "HLE17"}, "run_in": "HLE17", "in_general": "Each meta-GGA is self-consistent on the ground state's structure and magnetic order, without spin–orbit coupling. Against measured gaps, our mean signed errors for s–p semiconductors and for insulators over 4.5 eV were: TASK +0.1 and −0.5 eV, mTASK +0.4 and +0.5, LAK −0.2 and −2.4, HLE17 −0.3 and −1.7, and r²SCAN −0.6 and −2.5. All were low for oxides with empty d shells, and TASK averaged −0.7 in oxides and fluorides. VASP gives the levels, and our own scripts find the band edges. Any check in GPAW calls Libxc through a wrapper of our own for LAK and HLE17, and makes some of its PAW files afresh.", "caveats": ["HLE17's authors scaled its exchange and correlation empirically, partly to match semiconductors' measured band gaps, and this crystal may have been among those used."]}, "values": {"band_gap_in_HLE17_in_eV": 4.17, "excess_of_the_least_direct_gap_over_the_band_gap_in_HLE17_in_eV": 0.01}, "structure": {"cell": {"a": 5.121, "b": 10.196, "c": 14.788}, "sites": [["Ca", "8c", 0.1521, 0.2257, 0.1875], ["Ca", "8c", 0.241, 0.509, 0.5651], ["Si", "8c", 0.1837, 0.23, 0.4373], ["Si", "8c", 0.2272, 0.5163, 0.812], ["N", "8c", 0.0949, 0.5232, 0.2156], ["N", "8c", 0.1486, 0.7231, 0.0354], ["N", "8c", 0.1953, 0.5732, 0.4091], ["N", "8c", 0.2234, 0.1799, 0.8382]], "relaxed_in": "r²SCAN", "starting_structure": "a measured one from the Crystallography Open Database"}, "notes_on_the_results": {"notes": ["Band gap in HLE17, by VASP, on the structure that r²SCAN gave: 4.17 eV, indirect, from a point near k = (0.25, 0, 0) to a point near k = (0, 0.36, 0). The least direct gap is 4.18 eV, at a point near k = (0.11, 0, 0). Here k is in the reciprocal axes of the conventional cell.", "Band gap in r²SCAN itself, by our DFT code in the ground state: 4.01 eV, direct, at Γ."]}, "run_times": {"this_calculation": ["VASP, HLE17 ground state and band-edge search (64 atoms, 16 k-points): 89 min on 16 vCPUs (Intel Xeon)."]}}